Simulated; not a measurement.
{"formula": "Cr2C", "space_group": "Pbcn", "property": "altermagnetism and spin splitting", "method": {"name": "r²SCAN", "program": "dft", "known_error": "Its classing of a given order agreed with a second analysis for all 137 antiferromagnets in our tests, so it is as sure as the calculated order and structure."}, "notes": ["The remaining notes are on the crystal's structure and ground state.", "r²SCAN puts the magnetic metals Cr, Fe and Co too low in energy beside many of their compounds, so one that has been made can seem unstable, most of all where that element is among its competing phases.", "r²SCAN can give a metal moments that are too large, or that the real one lacks, and can choose the wrong order."], "caution": "The crystal's structure or ground state is in some doubt; see the notes after the results.", "structure": {"cell": {"a": 4.524, "b": 5.611, "c": 4.99}, "sites": [["Cr", "8d", 0.2381, 0.103, 0.0741], ["C", "4c", 0, 0.3558, 0.25]], "relaxed_in": "r²SCAN", "starting_structure": "a calculated one from the Alexandria database"}, "values": {"is_altermagnet": false, "largest_spin_moment_within_a_sphere_μB": 1.88, "best_other_order_less_best_altermagnet_meV_per_magnetic_atom": -93}, "ground_state": {"method": "r²SCAN", "program": "dft", "energy_above_hull_meV_per_atom": 5, "magnetic_order": "antiferromagnetic"}, "notes_on_the_results": {"notes": ["In the calculated order, spins are opposed in all of the Cr–Cr pairs at 2.55 Å and in all at 2.75 Å. The real crystal's pattern can be another.", "It isn't an altermagnet, since an inversion takes one spin's atoms to the other's, which makes the two spins' bands the same at every k-point. Of the orders that were searched, the best altermagnet lies 93 meV per Cr higher.", "The remaining notes are on the crystal's structure and ground state.", "Learned potentials relaxed some other structures of this formula and put them higher, and DFT didn't calculate them, so one may still be lower."]}}